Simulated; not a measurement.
{"formula": "BN", "space_group": "P6_3mc", "property": "self-trapping of a carrier as a small polaron", "of": {"carrier": "hole"}, "method": {"name": "r²SCAN supercell at one k-point, searched from several distortions in PBEsol, with the carrier's self-interaction avoided by taking its energy from an orbital of the distorted, neutral cell and its forces from a run with a twentieth of it", "program": "VASP 6.6.1, with our DFT code for the permittivities", "known_error": "In 34 cases in oxides and halides, of which only three were free holes, it agreed with measurement on whether a carrier traps itself."}, "notes": ["A starting distortion around a single atom was calculated for N, and for no other element.", "The remaining notes are on the crystal's structure and ground state.", "The gap in r²SCAN is typically 20 to 30% too narrow, by our tests."], "structure": {"cell": {"a": 2.544, "c": 4.208}, "sites": [["B", "2b", "1/3", "2/3", 0], ["N", "2b", "1/3", "2/3", 0.3746]], "relaxed_in": "r²SCAN", "starting_structure": "a calculated one from the Materials Project"}, "values": {"trapping_energy_eV": 0.0}, "ground_state": {"method": "r²SCAN", "program": "our DFT code", "energy_above_hull_meV_per_atom": 78, "magnetic_order": "none"}, "notes_on_the_results": {"notes": ["The supercell has 128 atoms, and its images lie 9.8 Å apart. In that cell, at one mean-value k-point, away from Γ, VASP relaxed one starting distortion with PBEsol, in which it never bound the hole, and then that one with r²SCAN. In r²SCAN, at that k-point, the undistorted cell's highest filled orbital is 81% on N and 19% on B, counting only what lies within spheres about the atoms.", "No self-trapped hole was found. From the likeliest starting structure it spread too far to count as localised in both functionals, even when the forces that it exerts on the atoms were artificially increased. So the trapping energy is given as 0. A large polaron, wider than the cell, isn't ruled out.", "The remaining notes are on the crystal's structure and ground state.", "The crystal lies 78 meV per atom above another structure of this formula, a measured one (COD 9008997) in space group P6_3/mmc, whose strongest bonds, judged by their lengths, form layers."]}, "run_times": {"this_property": ["Our DFT code, r²SCAN single point (4 atoms, 486 k-points): 4 s on 4 vCPUs (AMD EPYC).", "Our DFT code, r²SCAN DFPT Γ-point phonons, permittivity and Born charges with their ground state (4 atoms, 486 k-points, further k-points of its own for the field's response): 9 s on 4 vCPUs (AMD EPYC).", "pydefect, finite-size charge corrections: 3 s on 4 vCPUs (AMD EPYC)."]}}